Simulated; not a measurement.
{"formula": "SnNb2O6", "space_group": "C2/c", "property": "relaxed structure and ground state", "method": {"name": "optB88-vdW", "program": "VASP 6.6.1", "in_general": "The crystal is relaxed with density functional theory in VASP, a plane-wave PAW code, using optB88-vdW, a nonlocal van der Waals functional, with spin. DFT starts from a learned potential's guess (PET-MAD or PET-OMat) where that lies near the starting structure, and from the starting structure too where the guess goes far. A few collinear magnetic orders are tried wherever a moment survives, and the relaxation keeps the starting symmetry unless such an order lowers it. All this is at 0 K, for perfectly ordered crystals, without zero-point energy, spin–orbit coupling or a Hubbard U. VASP gives the energies, forces and stresses, and our own optimiser moves the atoms and the cell, with the stress corrected for the finite cutoff."}, "values": {"volume_Å3_per_atom": 13.21, "density_g_per_cm3": 5.59, "formation_energy_eV_per_atom": -2.641, "band_gap_eV": 1.92, "least_direct_gap_eV": 1.99, "magnetic_order": "none"}, "structure": {"cell": {"a": 17.243, "b": 4.913, "c": 5.614, "beta": 91.29}, "sites": [["Sn", "4e", 0, 0.2337, 0.25], ["Nb", "8f", 0.1699, 0.2408, 0.674], ["O", "8f", 0.073, 0.0815, 0.5941], ["O", "8f", 0.1427, 0.4602, 0.9276], ["O", "8f", 0.2193, 0.0606, 0.3514]], "relaxed_in": "optB88-vdW", "starting_structure": "a measured one from the Crystallography Open Database", "before_relaxation": {"space_group": "C2/c", "cell": {"a": 17.093, "b": 4.877, "c": 5.558, "beta": 90.85}, "sites": [["Sn", "4e", 0, 0.2405, 0.25], ["Nb", "8f", 0.1699, 0.2419, 0.6723], ["O", "8f", 0.0731, 0.0799, 0.5987], ["O", "8f", 0.1426, 0.4581, 0.9308], ["O", "8f", 0.2192, 0.0632, 0.3527]]}}, "measured": ["Measured at an unlisted temperature: a = 17.093 Å, b = 4.877 Å, c = 5.558 Å and β = 90.85° (Ercit and Černý, The Canadian Mineralogist 26, 899, 1988; COD 9004194). The relaxed volume is 2.6% larger. In the measured cell, the relaxed fractional coordinates put every atom within 0.04 Å of its measured place."], "notes_on_the_results": {"notes": ["Relaxed SnNb₂O₆: space group C2/c, 18 atoms in the primitive cell, 13.21 Å³ per atom, 5.59 g/cm³", "Neighbours: Sn has 4 O (2 at 2.19 and 2 at 2.40 Å) [SnO₄, all to one side, with angles of 76, 79, 90 and 144°]. Nb has 6 O at 1.85 to 2.20 Å [NbO₆ octahedron, uneven bonds, angles 77 to 101°]. O1 has 1 Nb at 1.89 Å and 2 Sn at 2.19 and 2.40 Å. O2 has 2 Nb at 1.85 and 2.06 Å (151° apart). O3 has 3 Nb (1 at 1.97, 1 at 2.15 and 1 at 2.20 Å). The shortest Nb–Nb distance is 3.42 Å, Sn–Sn 3.63 Å and Sn–Nb 3.73 Å.", "Formation energy: −2.641 eV per atom, from grey Sn (space group Fd-3m), bcc Nb (space group Im-3m) and O₂ molecules.", "Magnetism: no moments survive from a start with parallel spins.", "Band gap (optB88-vdW): 1.92 eV, indirect, from the zone-boundary point k = (1, 0, 0) to a point near k = (0.89, 0.26, −0.12). The least direct gap is 1.99 eV, at a point near k = (0.99, 0.2, 0.06). Here k is in the reciprocal axes of the conventional cell."]}, "run_times": {"this_calculation": ["VASP, optB88-vdW single point, 2 runs (18 atoms): 75 s (25 k-points, spin-polarised, light settings) and 2.3 min (100 k-points) on 32 vCPUs (Intel Xeon).", "The learned potential PET-OMat, finite-difference Hessian to precondition DFT's relaxation (18 atoms): 11 s on 4 vCPUs (Intel Xeon).", "VASP, optB88-vdW relaxation (18 atoms, 25 k-points, 4 steps): 3.8 min on 32 vCPUs (Intel Xeon).", "VASP, optB88-vdW single point with band energies (18 atoms, 36 k-points, bands at 147 k-points): 5.2 min on 32 vCPUs (AMD EPYC).", "Together these used 6.7 vCPU-hours."]}}